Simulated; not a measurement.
{"formula": "Ag2NiMnO4", "space_group": "P2/m", "property": "infrared spectrum", "method": {"name": "r²SCAN+U (U = 2.4 eV on Ni and 1.7 eV on Mn), from the harmonic vibrations at Γ and the Born charges, with those charges from Berry phases, and with the electronic permittivity in PBEsol+U (U = 3.9 eV on Mn and 6.2 eV on Ni)", "program": "dft", "known_error": "In our tests of r²SCAN on 200 measured infrared and Raman lines of 41 crystals, half of the frequencies were within 1.6% and nine in ten within 7%, soft ones worst, but no intensity was compared with a measurement; none of those tests was on a magnet."}, "notes": ["By symmetry, the optical modes are 4Ag + 2Bg, seen in Raman spectra alone; and 5Au + 10Bu, seen in infrared spectra alone.", "Only a few kinds of bond are examined in naming a mode's motion, so it may also stretch others.", "The lines are at their harmonic, transverse frequencies. Stability away from Γ wasn't calculated. Intensities are areas, averaged over directions and for a mole of the formula as it's written. A relative one has the largest as 100, and is null where symmetry forbids the line. Brackets give the direction of the field that is absorbed. Only the main shares of the kinetic energy are given.", "The remaining notes are on the crystal's structure and ground state.", "In our tests on oxides, the gap in r²SCAN with a U missed measured ones by 0.5 eV on average, and was about as often too wide as too narrow.", "r²SCAN+U can choose the wrong magnetic order, or give one to a crystal that really has none."], "caution": "Some of these results are doubtful; see the notes after them.", "structure": {"cell": {"a": 5.189, "b": 2.948, "c": 6.424, "beta": 106.51}, "sites": [["Ag", "1a", 0, 0, 0], ["Ag", "1e", 0.5, 0.5, 0], ["Ni", "1f", 0, 0.5, 0.5], ["Mn", "1g", 0.5, 0, 0.5], ["O", "2m", 0.1325, 0, 0.3378], ["O", "2n", 0.4094, 0.5, 0.6615]], "relaxed_in": "r²SCAN+U (U = 2.4 eV on Ni and 1.7 eV on Mn)", "starting_structure": "a calculated one, made by putting other elements into a structure from the Materials Project or the Crystallography Open Database and relaxing it with the learned potential PET-OMat"}, "values": {"infrared_active_lines": 15, "strongest_line_cm-1": 435, "its_intensity_km_per_mol": 1695, "total_intensity_km_per_mol": 4938, "highest_polar_longitudinal_frequency_cm-1": 660, "lines": [{"frequency_cm-1": 81, "symmetry": "Au (∥ b)", "relative_intensity": 0, "raman_active": false, "kinetic_energy": "Ag 82%"}, {"frequency_cm-1": 84, "symmetry": "Bu (⊥ b)", "relative_intensity": 0, "raman_active": false, "kinetic_energy": "Ag 48%, Ni 20%, Mn 17%"}, {"frequency_cm-1": 87, "symmetry": "Au (∥ b)", "relative_intensity": 0, "raman_active": false, "kinetic_energy": "Ag 62%"}, {"frequency_cm-1": 123, "symmetry": "Bu (⊥ b)", "relative_intensity": 0, "raman_active": false, "kinetic_energy": "Ag 93%"}, {"frequency_cm-1": 146, "symmetry": "Bu (⊥ b)", "relative_intensity": 0, "raman_active": false, "kinetic_energy": "Ag 80%"}, {"frequency_cm-1": 215, "symmetry": "Au (∥ b)", "relative_intensity": 0, "raman_active": false, "kinetic_energy": "Ni 46%, Mn 40%"}, {"frequency_cm-1": 217, "symmetry": "Bu (⊥ b)", "relative_intensity": 0, "raman_active": false, "kinetic_energy": "Ni 69%, Ag 19%"}, {"frequency_cm-1": 315, "symmetry": "Bu (⊥ b)", "relative_intensity": 2, "raman_active": false, "kinetic_energy": "Mn 52%, Ag 35%"}, {"frequency_cm-1": 337, "symmetry": "Bu (⊥ b)", "relative_intensity": 12, "raman_active": false, "kinetic_energy": "Ni 58%, O 19%, Mn 18%"}, {"frequency_cm-1": 351, "symmetry": "Ag", "relative_intensity": null, "raman_active": true, "kinetic_energy": "O 100%"}, {"frequency_cm-1": 361, "symmetry": "Bg", "relative_intensity": null, "raman_active": true, "kinetic_energy": "O 100%"}, {"frequency_cm-1": 435, "symmetry": "Au (∥ b)", "relative_intensity": 100, "raman_active": false, "kinetic_energy": "O 68%, Mn 19%", "motion": "stretches Mn–O"}, {"frequency_cm-1": 443, "symmetry": "Bg", "relative_intensity": null, "raman_active": true, "kinetic_energy": "O 100%", "motion": "stretches Mn–O"}, {"frequency_cm-1": 455, "symmetry": "Au (∥ b)", "relative_intensity": 25, "raman_active": false, "kinetic_energy": "O 86%", "motion": "stretches Mn–O"}, {"frequency_cm-1": 466, "symmetry": "Bu (⊥ b)", "relative_intensity": 10, "raman_active": false, "kinetic_energy": "O 93%"}, {"frequency_cm-1": 477, "symmetry": "Bu (⊥ b)", "relative_intensity": 61, "raman_active": false, "kinetic_energy": "O 54%, Mn 44%", "motion": "stretches Mn–O"}, {"frequency_cm-1": 500, "symmetry": "Ag", "relative_intensity": null, "raman_active": true, "kinetic_energy": "O 100%", "motion": "stretches Mn–O"}, {"frequency_cm-1": 546, "symmetry": "Ag", "relative_intensity": null, "raman_active": true, "kinetic_energy": "O 100%"}, {"frequency_cm-1": 601, "symmetry": "Bu (⊥ b)", "relative_intensity": 57, "raman_active": false, "kinetic_energy": "O 85%", "motion": "stretches Mn–O"}, {"frequency_cm-1": 614, "symmetry": "Bu (⊥ b)", "relative_intensity": 24, "raman_active": false, "kinetic_energy": "O 81%, Mn 15%", "motion": "stretches Mn–O"}, {"frequency_cm-1": 639, "symmetry": "Ag", "relative_intensity": null, "raman_active": true, "kinetic_energy": "O 100%", "motion": "stretches Mn–O"}]}, "ground_state": {"method": "r²SCAN+U", "program": "dft", "energy_above_hull_meV_per_atom": 0, "magnetic_order": "antiferromagnetic"}, "notes_on_the_results": {"notes": ["HSE06 gave no electronic permittivity. The response to a field didn't converge with the k-points of our usual mesh, and no finer one was run. So PBEsol stood in for HSE06, with a U of 3.9 eV on Mn and 6.2 eV on Ni. In our tests PBEsol+U's value was 8 to 34% above HSE06's in seven magnets, and 81% in one with a narrow gap, so it doesn't compare well with another crystal's in HSE06.", "The Born charges, as means over directions and each element's atoms, are 1.12 for Ag, 1.92 for Ni, 4.16 for Mn and −2.08 for O. A line's dipole needn't follow from the mean Born charges, since their principal values run from 0.37 to 2.10 for Ag, from 0.93 to 2.83 for Ni, from 2.11 to 5.77 for Mn and from −3.13 to −1.29 for O.", "The remaining notes are on the crystal's structure and ground state.", "In rougher runs, whose k-points may differ, another magnetic order lies only 2.1 meV per Ni or Mn atom above the one that is given, and has a gap in r²SCAN+U that is about 0.4 eV narrower."]}, "run_times": {"this_property": ["r²SCAN+U finite-difference Γ-point phonons with their ground state (16 atoms, 192 k-points, spin-polarised): 10 min on 16 vCPUs (AMD EPYC).", "r²SCAN+U single point with Berry-phase polarisation, 17 runs (16 atoms, 273 k-points, spin-polarised): 28 to 70 s each on 16 vCPUs, summing to 13 min.", "HSE06 single point (16 atoms, 48 k-points, spin-polarised): 48 s on 16 vCPUs (AMD EPYC).", "HSE06 DFPT permittivity and Born charges with their ground state (16 atoms, 48 k-points, spin-polarised): 38 min on 32 vCPUs (AMD EPYC).", "PBEsol+U single point, 12 runs (16 atoms, spin-polarised): from 8 s (30 k-points, light settings) to 19 s (48 k-points) on 4 vCPUs (AMD EPYC), summing to 2.6 min.", "PBEsol+U single point (16 atoms, 192 k-points, spin-polarised): 12 s on 16 vCPUs (AMD EPYC).", "PBEsol+U search for the lowest filling of the orbitals, 2 runs (16 atoms, 15 k-points, spin-polarised, light settings): 5 to 9 s each on 4 vCPUs (AMD EPYC).", "PBEsol+U single point with band energies, 2 runs (16 atoms, 192 k-points, spin-polarised): 15 s (bands at 20 k-points) and 27 s (bands at 193 k-points) on 16 vCPUs (AMD EPYC).", "PBEsol+U DFPT permittivity and Born charges with their ground state (16 atoms, 192 k-points, 648-point k-mesh for the density and further k-points of its own for the field's response, spin-polarised): 3.6 min on 32 vCPUs (AMD EPYC).", "Together these used 29 vCPU-hours."]}}